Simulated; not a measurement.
{"formula": "Y6CrGe2S14", "space_group": "P1", "property": "surface energy and band edges", "of": {"face": "(0 1 1)", "terminations": ["half a plane of S, with S at 0.42 Å and Y at 1.05 Å beneath it as cut", "half a plane of S, with S at 0.35 Å, S at 0.76 Å and Y at 1.36 Å beneath it as cut"]}, "method": {"name": "r²SCAN on a slab", "program": "dft"}, "notes": ["The cut leaves half of one plane on each side, and a face that ends in a whole plane can have very different values.", "The cut breaks 13.0 Y–S (2.80 to 3.08 Å) and 0.9 Ge–S (2.23 Å) bonds per nm², for the two new faces together.", "The slab's two sides differ, so its energy and stress are their means, and any pair of numbers is in the order of the terminations.", "The slab is bare and stoichiometric. A learned potential (PET-OMat) chose its cut.", "The remaining notes are on the crystal's structure and ground state.", "r²SCAN can choose the wrong magnetic order, or give one to a crystal that really has none."], "caution": "Some of these results are doubtful; see the notes after them.", "structure": {"cell": {"a": 5.897, "b": 9.684, "c": 9.783, "alpha": 60.57, "beta": 89.49, "gamma": 89.98}, "sites": [["Y", "1a", 0, 0, 0], ["Y", "1a", 0.0007, 0.5028, 0.9211], ["Y", "1a", 0.492, 0.6438, 0.1419], ["Y", "1a", 0.4914, 0.7239, 0.5634], ["Y", "1a", 0.4941, 0.2177, 0.64], ["Y", "1a", 0.9953, 0.0859, 0.414], ["Cr", "1a", 0.8036, 0.865, 0.7743], ["Ge", "1a", 0.4229, 0.1938, 0.1124], ["Ge", "1a", 0.9138, 0.5305, 0.4463], ["S", "1a", 0.0387, 0.1076, 0.6816], ["S", "1a", 0.0411, 0.7663, 0.6316], ["S", "1a", 0.0559, 0.7067, 0.0396], ["S", "1a", 0.2629, 0.9568, 0.2553], ["S", "1a", 0.2636, 0.3434, 0.1999], ["S", "1a", 0.2673, 0.2852, 0.8769], ["S", "1a", 0.2864, 0.5266, 0.4508], ["S", "1a", 0.5565, 0.0167, 0.52], ["S", "1a", 0.5723, 0.9601, 0.923], ["S", "1a", 0.5731, 0.6222, 0.8788], ["S", "1a", 0.7563, 0.3838, 0.3554], ["S", "1a", 0.756, 0.7674, 0.3046], ["S", "1a", 0.7545, 0.4383, 0.6818], ["S", "1a", 0.7948, 0.1974, 0.1097]], "relaxed_in": "r²SCAN", "starting_structure": "a calculated one from the Materials Project", "slab": {"atoms": 138, "thickness_A": 25.2, "surface_cell": {"a": 11.5, "b": 11.41, "gamma": 118.0}}}, "values": {"mean_surface_energy_J_per_m2": null, "ionisation_energy_eV": null, "electron_affinity_eV": null}, "ground_state": {"method": "r²SCAN", "program": "dft", "energy_above_hull_meV_per_atom": 16, "magnetic_order": "antiferromagnetic"}, "notes_on_the_results": {"notes": ["As cut, the slab has an electric field inside, from a polar cut or from charge that passes between its sides, and it wasn't relaxed. Another termination of this face needn't have one. Such a field tilts a slab's levels, and makes its energy depend on its thickness. So its figures are unreliable, and none is given as a value.", "The remaining notes are on the crystal's structure and ground state.", "Without a U, the gap in r²SCAN of a compound with moments on an open d shell can be several times too narrow."], "on_the_method": {"known_error": "None applies, since it gives no value."}}, "run_times": {"this_property": ["The learned potential PET-OMat, first guess at the structure, which DFT may not use (46 atoms): 11 s on 4 vCPUs (Intel Xeon).", "The learned potential PET-OMat, screening and relaxations of candidate slabs, 5 runs: from 77 s (at most 96 atoms, 1 face) to 4.7 min (at most 200 atoms, 6 faces) on 16 vCPUs (AMD EPYC), summing to 13 min.", "r²SCAN single point, 25 runs (spin-polarised): from 40 s (46 atoms, 36 k-points) to 11 min (138 atoms, 9 k-points, cell with vacuum) on 16 vCPUs, summing to 1.7 h.", "r²SCAN single point, 5 runs (138 atoms, spin-polarised, cell with vacuum): from 7.9 min (25 k-points) to 23 min (24 k-points) on 32 vCPUs, summing to 74 min.", "r²SCAN relaxation in a fixed cell, 6 runs (spin-polarised, cell with vacuum): from 1.9 min (92 atoms, 4 k-points, 7 steps) to 11 min (138 atoms, 6 k-points, 9 steps) on 16 vCPUs, summing to 34 min.", "r²SCAN single point with band energies, 5 runs (spin-polarised): from 18 s (46 atoms, 12 k-points, bands at 1 k-point) to 12 min (138 atoms, 9 k-points, bands at 14 k-points, cell with vacuum) on 16 vCPUs, summing to 32 min.", "HSE06 single point with band energies (46 atoms, 8 k-points, bands at 4 k-points, spin-polarised): 2.6 min on 32 vCPUs (AMD EPYC).", "HSE06 single point, 3 runs (92 atoms, 4 k-points, spin-polarised, cell with vacuum): 11 to 13 min each on 16 vCPUs, summing to 35 min.", "Together these used 99 vCPU-hours.", "These runs were for 8 cuts of its faces together."]}}